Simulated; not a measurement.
{"material": "amorphous Zr₅₀Ti₃₁Al₁₉", "nominal_atomic_percent": {"Al": 19.0, "Ti": 31.0, "Zr": 50.0}, "how_its_cells_were_made": "The learned potential PET-MAD-S 1.6 cooled 6 melts of about 100 atoms (starting temperature 2000 to 2500 K) at 22 to 27 K/ps, with its pressure corrected to DFT's, to 45% of their starting temperature, and then to 300 K in a few ps. VASP, in r²SCAN at one k-point, without spin, then relaxed each glass's atoms and volume at 0 K. So fast a quench leaves more disorder than a real glass has, and the composition may really crystallise or unmix.", "cell": "Number 1 of 6. One cell's values scatter about the glass's.", "atoms_in_the_cell": {"Al": 18, "Ti": 30, "Zr": 48}, "structure": {"method": "A learned potential's quench, relaxed in r²SCAN by VASP.", "cubic_cell_side_angstrom": 12.436, "positions_angstrom": {"Al": [[10.24, 1.83, 11.12], [5.05, 7.64, 6.99], [10.51, 6.35, 5.21], [8.13, 3.01, 2.26], [9.65, 4.16, 6.68], [5.11, 5.16, 5.87], [4.37, 2.94, 7.31], [2.73, 8.78, 7.47], [7.01, 8.85, 5.64], [2.99, 2.02, 3.17], [11.24, 2.08, 6.8], [8.42, 4.37, 9.02], [9.29, 11.04, 8.66], [9.32, 10.74, 3.44], [3.49, 9.41, 2.95], [4.02, 0.55, 8.46], [6.85, 11.95, 8.63], [1.89, 0.41, 10.32]], "Ti": [[8.2, 11.31, 6.04], [5.95, 4.9, 1.75], [0.25, 7.72, 6.42], [2.1, 10.58, 0.65], [3.04, 10.24, 10.27], [7.01, 3.43, 6.83], [9.63, 8.72, 10.09], [9.48, 0.8, 1.09], [8.54, 5.65, 1.12], [10.12, 11.17, 11.49], [2.82, 5.58, 10.76], [11.09, 3.51, 9.17], [11.42, 10.39, 1.49], [7.35, 8.96, 8.23], [4.67, 9.93, 0.28], [10.38, 5.41, 11.32], [11.34, 8.94, 4.03], [0.61, 1.58, 4.93], [0.57, 5.58, 3.89], [10.6, 3.51, 0.8], [0.52, 4.9, 9.54], [0.35, 10.5, 11.01], [7.9, 0.42, 11.06], [5.39, 5.14, 11.5], [4.99, 12.23, 10.97], [5.7, 5.1, 8.83], [2.3, 8.26, 11.89], [11.03, 0.55, 3.36], [4.79, 10.33, 8.3], [2.51, 3.62, 5.35]], "Zr": [[5.65, 7.17, 3.82], [11.3, 11.68, 6.1], [3.75, 6.92, 1.23], [1.28, 11.98, 2.84], [3.11, 0.57, 5.59], [10.68, 3.63, 3.91], [9.77, 8.86, 6.52], [11.64, 0.35, 9.24], [6.48, 7.82, 0.59], [7.31, 0.34, 3.25], [10.61, 6.5, 8.42], [1.14, 7.61, 9.46], [0.84, 5.5, 0.52], [1.71, 11.46, 7.82], [7.77, 6.7, 10.48], [3.54, 5.01, 3.35], [1.42, 10.14, 5.09], [6.87, 9.9, 10.67], [4.7, 7.72, 9.97], [0.09, 4.7, 6.62], [7.71, 6.38, 6.98], [11.84, 9.72, 8.43], [5.95, 1.7, 0.64], [8.01, 3.55, 11.72], [7.83, 4.94, 4.35], [6.06, 0.66, 6.16], [6.25, 2.2, 9.49], [6.37, 9.86, 3.08], [0.54, 2.82, 2.22], [3.38, 3.72, 0.79], [2.89, 0.88, 0.43], [8.89, 1.5, 8.31], [12.26, 0.38, 0.24], [8.62, 7.81, 3.48], [3.65, 2.81, 10.38], [1.53, 2.35, 7.93], [5.56, 2.82, 4.03], [4.48, 12.09, 2.65], [11.83, 7.97, 11.83], [9.34, 8.46, 0.63], [10.97, 6.29, 2.15], [2.75, 7.26, 5.0], [7.62, 11.04, 0.86], [1.01, 8.16, 2.34], [4.55, 10.3, 5.46], [2.87, 5.59, 7.76], [0.67, 2.88, 11.45], [8.8, 1.72, 5.13]]}}, "density": {"method": "The volume that VASP's r²SCAN gave after the learned potential's quench.", "known_error": "Against 31 measured amorphous metals it was 3% high on average, and its root-mean-square error in a change was 9%.", "g_per_cm3": 5.44}, "resistivity": {"method": "Calculated by the Kubo–Greenwood formula, in r²SCAN without spin, by our plane-wave PAW DFT code, at 500 eV on a shifted 3×3×3 mesh. The formula's delta function is broadened to a half-width of 0.1 eV at 1/e of its height. The conductivity is averaged over the axes. The structure is VASP's relaxed one, with no thermal motion, so the temperature enters only by the Fermi function. Spin–orbit coupling, localisation beyond the cell, and a real sample's impurities, voids and surfaces are left out.", "known_error": "It narrowly missed our bar on 93 measured amorphous metals with under 40% of Mn, Fe and Co. It was about 10% low on average, and the root-mean-square error of the logarithm was 26% (32% among films), against 53% for one constant. By a split made afterwards, the 71 that are based on transition metals give 21% against 28%, with 83% of clearly different pairs in the right order, where our bar is 85%. All ten that measure over 300 µΩ cm came out at 0.4 to 0.7 of that. Only one of the 93 held nitrogen, and none was a boride or phosphide of an early transition metal.", "at_300_k_microohm_cm": 163.0, "at_other_broadenings_microohm_cm": {"0.05 eV": 165.0, "0.2 eV": 164.0, "0.4 eV": 160.0}, "notes_on_the_results": {"cautions": ["Among the checked alloys that were calculated at 100 to 200 µΩ cm, one constant did as well as this method (22%), so a small difference from another such alloy may not be real."]}}, "density_of_states": {"method": "Our sums over the same levels, in r²SCAN without spin, by our plane-wave PAW DFT code, each broadened by exp(−x²/s²) with s = 0.15 eV, and counting both spins.", "known_error": "It wasn't checked against measurements. A measured Sommerfeld coefficient is larger than the bare one, by the electrons' coupling to vibrations and spins.", "at_the_fermi_level_per_ev_and_atom": 1.1}, "run_times": ["r²SCAN ground state and Kubo–Greenwood sums in our DFT code (96 atoms): 227 s on 16 vCPUs (AMD EPYC)."]}